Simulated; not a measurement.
{"material": "Al0.75Sc0.25N with Si on 4.17% of the cation sites and C on 4.17% of the anion sites, stress-free", "series": ["Wurtzites with 2 Si on cation sites and 2 C on anion sites, in a cell of 48 formula units, stress-free: the host changes", "Al0.75Sc0.25N with n Si on cation sites and n C on anion sites, in a cell of 48 formula units, stress-free: the number n changes", "Al0.75Sc0.25N with 2 X on cation sites and 2 C on anion sites, in a cell of 48 formula units, stress-free: the element X changes"], "method": "Plane-wave PAW DFT in our DFT code, with static nuclei, in a neutral periodic cell of 48 formula units, Al34Sc12Si2C2N46. Structures were searched with the learned potential PET-MAD, which also proposed the steps, and relaxed on r²SCAN+rVV10's forces at the k-point (¼, ¼, ¼). Values in r²SCAN, PBEsol and LDA are each relaxed again in that functional, on its own lattice, and HSE06's are single points on the r²SCAN+rVV10 structures. Energies, gaps and charges are taken on four k-points that include Γ, after a search for lower electronic states, which also tries spin in the main method, and in the others if the gap is narrow. A gap is between the last filled and the first empty level there, a defect's included. The smooth cutoff is centred at 570 eV, or 510 eV in HSE06. The cell's size and c/a are free, and it keeps its hexagonal or cubic shape. The cations are in one fixed quasi-random arrangement. Coordinations are Hoppe's effective ones, with their weighted bond lengths. PET-MAD tried each compensating vacancy or guest anion on each site in turn, separately in each stress-free phase. The layered structure is the wurtzite's own cell, relaxed with each column's mean buckling held at zero, so it needn't be a minimum. Rock salt and zinc blende have a quasi-random arrangement of their own. Two cells' levels are lined up by the mean electrostatic potential at their N atoms. There is no vibrational, surface or interface energy.", "known_errors": ["The checks against measurements give mean differences, for r²SCAN+rVV10 unless another method is named. Our marks were set beforehand. A value's is in brackets, and changes between compositions or stresses have to be within 50% of their size, with 80% going the right way.", "The lattice constant a, against AlScN and GaScN films: 0.8% off on 13 values (mark 1%); the changes are 31% off; 9 of 9 go the right way. This met our marks.", "The ratio c/a, against AlScN, AlBN, GaScN and ZnMgO films: 0.9% off on 20 values (mark 1.5%); the changes are 33% off; 12 of 12 go the right way. This met our marks.", "The HSE06 gap, against AlScN, AlBN, AlYN and ZnMgO films: 12% off on 13 values (mark 10%); the changes are 39% off; 7 of 8 go the right way. This missed our marks.", "The dopant's share past which rock salt is lower than wurtzite, against where it first appears in films: 33% off on 4 values (mark 25%). This missed our marks. It's 49% against 35 to 40% in AlScN, 37% against 58% in ZnMgO, and 19% against 30% in AlCrN.", "Other dopants weren't checked, nor the effects of vacancies or strain.", "VASP's r²SCAN+rVV10 differs by 1% on 7 energies (of 339 meV per formula unit on average).", "In undoped crystals, on 33 energies (of 350 meV per formula unit on average), the differences from the RPA are 3% for r²SCAN+rVV10, 5% for r²SCAN, 9% for PBEsol, 6% for LDA and 4% for HSE06.", "A doped cell's stress-free phases are searched twice, the second time harder. So a lower form may remain.", "Another quasi-random arrangement of the dopants changed 36 energies between phases by 5% on average, and 27 meV per formula unit at most."], "energy_over_the_wurtzite_phase_meV_per_formula_unit": {"layered hexagonal (held flat)": {"r²SCAN+rVV10": 141.5, "r²SCAN": 151.7, "PBEsol": 101.7, "LDA": 94.3, "HSE06": 139.3, "methods_agree_on_the_sign": "yes"}, "rock salt": {"r²SCAN+rVV10": 208.2, "r²SCAN": 252.0, "PBEsol": 119.8, "LDA": 100.1, "HSE06": 210.2, "methods_agree_on_the_sign": "yes"}, "zinc blende": {"r²SCAN+rVV10": 95.0, "r²SCAN": 94.0, "PBEsol": 88.9, "LDA": 92.3, "HSE06": 98.9, "methods_agree_on_the_sign": "yes"}}, "lowest_of_these": {"r²SCAN+rVV10": "wurtzite", "r²SCAN": "wurtzite", "PBEsol": "wurtzite", "LDA": "wurtzite", "HSE06": "wurtzite"}, "changes": {"from": "AlN with Sc on 25% of the cation sites, stress-free", "the layered hexagonal (held flat) phase's energy over the wurtzite phase's, in meV per formula unit": {"r²SCAN+rVV10": 29.9, "r²SCAN": 29.4, "PBEsol": 26.9, "LDA": 27.9, "HSE06": 29.6, "methods_agree_on_the_sign": "yes"}, "the rock salt phase's energy over the wurtzite phase's, in meV per formula unit": {"r²SCAN+rVV10": 50.5, "r²SCAN": 49.6, "PBEsol": 45.3, "LDA": 46.7, "HSE06": 49.9, "methods_agree_on_the_sign": "yes"}, "the zinc blende phase's energy over the wurtzite phase's, in meV per formula unit": {"r²SCAN+rVV10": -4.8, "r²SCAN": -4.9, "PBEsol": -4.5, "LDA": -4.2, "HSE06": -4.8, "methods_agree_on_the_sign": "yes"}, "the wurtzite phase's gap, in eV": {"r²SCAN+rVV10": -0.62, "r²SCAN": -0.64, "PBEsol": -0.53, "LDA": -0.54, "HSE06": -0.66, "methods_agree_on_the_sign": "yes"}, "the wurtzite phase's last filled and first empty levels, in eV": {"HSE06": [0.6, -0.06]}}, "phases": {"wurtzite": {"search": "PET-MAD relaxed 171 starts, of which 171 kept this phase, and r²SCAN+rVV10 refined 17.", "r²SCAN+rVV10": {"a_A": 3.222, "c_A": 4.987, "c_over_a": 1.548, "mean_u": 0.3917, "least_and_most_buckling_of_a_column_A": [0.34, 0.65], "volume_per_cation_site_A3": 22.42, "by_element": {"Al": {"coordination": 4.0, "bond_A": 1.905, "bader_charge_e": 2.49}, "Sc": {"coordination": 4.0, "bond_A": 2.075, "bader_charge_e": 1.89}, "Si": {"coordination": 4.0, "bond_A": 1.816, "bader_charge_e": 3.06}, "N": {"coordination": 3.8, "bond_A": 1.927, "bader_charge_e": -2.33}, "C": {"coordination": 3.9, "bond_A": 1.925, "bader_charge_e": -3.02}}}, "r²SCAN": {"a_A": 3.225, "c_A": 5.001}, "PBEsol": {"a_A": 3.228, "c_A": 4.979}, "LDA": {"a_A": 3.205, "c_A": 4.929}, "gap_eV": {"r²SCAN+rVV10": 3.31, "r²SCAN": 3.33, "PBEsol": 2.9, "LDA": 2.86, "HSE06": 4.15}, "lowest_sites_found": [{"what": "C", "bonded_sites": ["Al", "Al", "Al", "Si"], "nearest_dopant_A": 1.9}, {"what": "C", "bonded_sites": ["Al", "Al", "Al", "Si"], "nearest_dopant_A": 1.9}]}, "layered hexagonal (held flat)": {"r²SCAN+rVV10": {"a_A": 3.387, "c_A": 4.268, "c_over_a": 1.26, "mean_u": 0.5, "least_and_most_buckling_of_a_column_A": [0.0, 0.0], "volume_per_cation_site_A3": 21.21, "by_element": {"Al": {"coordination": 4.5, "bond_A": 1.968, "bader_charge_e": 2.51}, "Sc": {"coordination": 4.9, "bond_A": 2.106, "bader_charge_e": 1.88}, "Si": {"coordination": 4.3, "bond_A": 1.856, "bader_charge_e": 3.09}, "N": {"coordination": 4.5, "bond_A": 1.99, "bader_charge_e": -2.35}, "C": {"coordination": 4.9, "bond_A": 1.97, "bader_charge_e": -3.03}}}, "r²SCAN": {"a_A": 3.391, "c_A": 4.276}, "PBEsol": {"a_A": 3.395, "c_A": 4.258}, "LDA": {"a_A": 3.37, "c_A": 4.216}, "gap_eV": {"r²SCAN+rVV10": 2.08, "r²SCAN": 2.1, "PBEsol": 1.69, "LDA": 1.64, "HSE06": 2.92}, "last_filled_and_first_empty_levels'_shifts_from_the_wurtzite_phase_eV": {"HSE06": [0.92, -0.31]}}, "rock salt": {"search": "PET-MAD relaxed 171 starts, of which 171 kept this phase, and r²SCAN+rVV10 refined 18.", "r²SCAN+rVV10": {"a_A": 4.175, "volume_per_cation_site_A3": 18.19, "by_element": {"Al": {"coordination": 5.8, "bond_A": 2.054, "bader_charge_e": 2.53}, "Sc": {"coordination": 5.9, "bond_A": 2.161, "bader_charge_e": 1.88}, "Si": {"coordination": 5.0, "bond_A": 1.925, "bader_charge_e": 3.0}, "N": {"coordination": 5.7, "bond_A": 2.068, "bader_charge_e": -2.37}, "C": {"coordination": 5.3, "bond_A": 2.073, "bader_charge_e": -2.73}}}, "r²SCAN": {"a_A": 4.181}, "PBEsol": {"a_A": 4.175}, "LDA": {"a_A": 4.14}, "gap_eV": {"r²SCAN+rVV10": 1.89, "r²SCAN": 1.92, "PBEsol": 1.42, "LDA": 1.35, "HSE06": 2.67}, "last_filled_and_first_empty_levels'_shifts_from_the_wurtzite_phase_eV": {"HSE06": [0.87, -0.61]}, "lowest_sites_found": [{"what": "C", "bonded_sites": ["Al", "Al", "Al", "Sc", "Sc", "Si"], "nearest_dopant_A": 2.1}, {"what": "C", "bonded_sites": ["Al", "Al", "Sc", "Sc", "Sc", "Si"], "nearest_dopant_A": 2.1}]}, "zinc blende": {"search": "PET-MAD relaxed 171 starts, of which 171 kept this phase, and r²SCAN+rVV10 refined 14.", "r²SCAN+rVV10": {"a_A": 4.489, "volume_per_cation_site_A3": 22.62, "by_element": {"Al": {"coordination": 4.0, "bond_A": 1.911, "bader_charge_e": 2.48}, "Sc": {"coordination": 4.0, "bond_A": 2.067, "bader_charge_e": 1.87}, "Si": {"coordination": 4.0, "bond_A": 1.811, "bader_charge_e": 3.04}, "N": {"coordination": 3.8, "bond_A": 1.931, "bader_charge_e": -2.32}, "C": {"coordination": 3.8, "bond_A": 1.923, "bader_charge_e": -2.99}}}, "r²SCAN": {"a_A": 4.496}, "PBEsol": {"a_A": 4.494}, "LDA": {"a_A": 4.457}, "gap_eV": {"r²SCAN+rVV10": 2.74, "r²SCAN": 2.77, "PBEsol": 2.3, "LDA": 2.3, "HSE06": 3.38}, "last_filled_and_first_empty_levels'_shifts_from_the_wurtzite_phase_eV": {"HSE06": [0.02, -0.75]}, "lowest_sites_found": [{"what": "C", "bonded_sites": ["Al", "Al", "Al", "Si"], "nearest_dopant_A": 1.9}, {"what": "C", "bonded_sites": ["Al", "Al", "Al", "Si"], "nearest_dopant_A": 1.9}]}}, "r²SCAN+rVV10_structure_of_the_wurtzite_phase": {"cell_A": [[9.665, 0.0, 0.0], [0.0, 11.161, 0.0], [0.0, 0.0, 9.975]], "fractional_positions": {"Al": "0.9992 0.0035 0.0012; 0.1596 0.2524 0.0026; 0.9977 0.1631 0.2529; 0.1611 0.4146 0.2497; 0.9929 0.0012 0.5033; 0.1531 0.2518 0.5017; 0.9942 0.1699 0.7532; 0.1558 0.4143 0.7545; 0.0017 0.5025 0.9964; 0.1560 0.9194 0.2589; 0.9914 0.4950 0.4995; 0.1571 0.7535 0.5054; 0.9901 0.6637 0.7432; 0.1583 0.9201 0.7480; 0.3286 0.1733 0.2616; 0.5027 0.4093 0.2610; 0.5082 0.2483 0.5002; 0.3323 0.4960 0.0076; 0.5029 0.7486 0.9985; 0.5075 0.9201 0.2593; 0.5109 0.7505 0.5060; 0.5058 0.9125 0.7466; 0.8362 0.2451 0.0006; 0.6698 0.1599 0.2589; 0.6748 0.9980 0.5052; 0.8333 0.2512 0.5004; 0.6751 0.1660 0.7481; 0.6638 0.5028 0.9985; 0.8401 0.7470 0.9973; 0.8401 0.9177 0.2547; 0.6795 0.5006 0.5014; 0.8340 0.7506 0.5024; 0.6791 0.6695 0.7550; 0.8399 0.9151 0.7502", "Sc": "0.1552 0.7512 0.9896; 0.3316 0.0008 0.0053; 0.5051 0.2553 0.0012; 0.3336 0.9953 0.4853; 0.3277 0.1654 0.7377; 0.5047 0.4196 0.7368; 0.3314 0.6719 0.2442; 0.3234 0.4979 0.4856; 0.3324 0.6690 0.7434; 0.6732 0.9934 0.9935; 0.8364 0.4145 0.2319; 0.6710 0.6699 0.2441", "Si": "0.0041 0.6714 0.2573; 0.8374 0.4172 0.7601", "N": "0.0000 0.0022 0.1933; 0.1599 0.2494 0.1951; 0.9946 0.1637 0.4439; 0.1437 0.4074 0.4362; 0.9959 0.0068 0.6930; 0.1461 0.2563 0.6907; 0.9994 0.1661 0.9436; 0.1662 0.4175 0.9472; 0.0171 0.5223 0.1872; 0.1477 0.7582 0.2002; 0.1470 0.9143 0.4463; 0.9890 0.4930 0.6959; 0.1482 0.7560 0.7002; 0.9862 0.6575 0.9302; 0.1557 0.9272 0.9366; 0.3312 0.0021 0.2257; 0.5018 0.2439 0.2135; 0.3293 0.1835 0.4553; 0.5166 0.4137 0.4549; 0.3334 0.9827 0.6962; 0.5149 0.2418 0.6904; 0.3226 0.1760 0.9463; 0.4971 0.4310 0.9431; 0.3340 0.4840 0.2072; 0.5013 0.7670 0.1867; 0.3352 0.6854 0.4590; 0.5208 0.9104 0.4472; 0.3136 0.4925 0.6906; 0.5200 0.7493 0.6949; 0.3401 0.6600 0.9612; 0.4982 0.9049 0.9341; 0.6712 0.9972 0.2037; 0.8320 0.2327 0.1917; 0.6714 0.1624 0.4499; 0.8317 0.4115 0.4423; 0.6739 0.9992 0.6989; 0.8338 0.2618 0.6947; 0.6787 0.1675 0.9350; 0.6509 0.4944 0.1890; 0.8584 0.7529 0.1897; 0.6689 0.6642 0.4510; 0.8342 0.9161 0.4453; 0.6962 0.5044 0.6951; 0.8340 0.7536 0.6930; 0.6704 0.6697 0.9503; 0.8515 0.9072 0.9396", "C": "0.9979 0.6622 0.4396; 0.8333 0.4143 0.9461"}}, "run_times": ["one phase's search with PET-MAD, and its r²SCAN+rVV10 relaxations in our DFT code, 6 runs (96 atoms): 646 to 2,023 s each on 8 vCPUs (AMD EPYC 9755, Intel Xeon).", "one route's r²SCAN+rVV10 relaxations and elastic bands in our DFT code, with starts and steps from PET-MAD (96 atoms): 590 s on 8 vCPUs (AMD EPYC 9755).", "r²SCAN+rVV10 single points in our DFT code, with a search for lower electronic states and Bader charges (96 atoms): 808 s on 8 vCPUs (AMD EPYC 9755).", "the phases, bands and saddle relaxed again in r²SCAN, in our DFT code, with steps from PET-MAD (96 atoms): 584 s on 8 vCPUs (AMD EPYC 9755).", "r²SCAN single points in our DFT code, with a search for lower electronic states (96 atoms): 308 s on 8 vCPUs (AMD EPYC 9755).", "the phases, bands and saddle relaxed again in PBEsol, in our DFT code, with steps from PET-MAD (96 atoms): 527 s on 8 vCPUs (AMD EPYC 9755).", "PBEsol single points in our DFT code, with a search for lower electronic states (96 atoms): 134 s on 8 vCPUs (AMD EPYC 9755).", "the phases, bands and saddle relaxed again in LDA, in our DFT code, with steps from PET-MAD (96 atoms): 499 s on 8 vCPUs (AMD EPYC 9755).", "LDA single points in our DFT code, with a search for lower electronic states (96 atoms): 64 s on 8 vCPUs (AMD EPYC 9755).", "HSE06 single points in our DFT code, with a search for lower electronic states (96 atoms): 38 s on one H100."]}